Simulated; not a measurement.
{"material": "amorphous Sb₃₄Ge₃₂Te₃₄", "family": "selector and phase-change alloys", "design": {"base": "Ge", "second": "Sb", "second_percent": 34, "third": "Te", "third_percent": 34, "fourth": null, "fourth_percent": 0}, "nominal_atomic_percent": {"Ge": 32.0, "Sb": 34.0, "Te": 34.0}, "method": "One cell of this glass, which learned potentials quenched from the melt and DFT then relaxed. One cell's values scatter about the glass's. The melts were cooled under a load, which was chosen to bring six trial glasses near their measured densities. So fast a quench leaves more disorder than a real glass has, and the composition may really crystallise or unmix. VASP then calculated the cells in r²SCAN+rVV10 at one k-point, without spin. A cell counts as relaxed if no force is over 0.15 eV/Å. A learned potential proposes how the ions follow a strain or a field, and directions in which it slides are pinned. That can leave one cell's modulus a fifth too high. The moduli are Voigt's averages, an upper bound. Neighbours are counted within 0.4 Å of the sum of their covalent radii but not across four-membered rings, and their means are over the atoms. The mean bond length averages each kind of bond's median. The formation energy is from the elements' crystals and molecules, whose runs had their own cutoff and k-meshes, with no correction. The electrons' responses are plain r²SCAN's. The spectrum is of independent electrons on a finer mesh, with the empty bands raised by HSE06's shift. Tauc's line is fitted where α is 100,000 to 400,000 per cm. The index is at 1550 nm, from that spectrum alone. The index leaves out the defects' absorption, below the Tauc gap or under 0.25 eV in r²SCAN. A nearly gapless cell's index can be a fifth from the others'.", "check_against_measurements": {"summary": "Against measurements on chalcogenide films and glasses, this method's mean error, and its root-mean-square error in a change, were: density 3% low and 4% (32 cases, and 1 with no value); Young's modulus 14% low and 20% (32 cases); index 7% high and 11% (18 cases); dielectric constant κ 4% high and 24% (8 cases, and 2 with no value); Tauc gap 22% low and 29% (27 cases). Over amorphous materials of all sorts, they were 1% high and 2% for 50 bond lengths, and 1% high and 13% for 53 coordination numbers. Between like materials the Tauc gap did no better than predicting no change. There were too few cases to judge dielectric constant κ. No formation energy or thermal conductivity was compared.", "properties": {"density": {"bar": "met", "least_change_taken_as_resolved": "10%"}, "Young's modulus": {"bar": "missed, with an error in a change of 20%, against a bar of 13% and 44% for predicting no change", "least_change_taken_as_resolved": "22%"}, "refractive index": {"bar": "missed, with an error in a change of 11%, against a bar of 3.5% and 22% for predicting no change", "least_change_taken_as_resolved": "13%"}, "mean bond length": {"bar": "missed, with an error in a change of 2.7% among films, against a bar of 2% and 22% for predicting no change", "least_change_taken_as_resolved": "4%"}, "mean coordination number": {"bar": "missed, with an error in a change of 13% (15% among films), against a bar of 10% and 69% for predicting no change", "least_change_taken_as_resolved": "17%"}}, "failed": {"Tauc gap, between like materials": "an error in a change of 29%, against a bar of 9% and 24% for predicting no change"}}, "atoms_in_the_cell": {"Ge": 32, "Sb": 34, "Te": 34}, "density_g_per_cm3": 5.771, "youngs_modulus_gpa": 31.579, "mean_coordination": 3.06, "mean_bond_length_angstrom": 2.755, "formation_energy_ev_per_atom": 0.099, "refractive_index": 5.689, "bulk_modulus_gpa": 23.759, "shear_modulus_gpa": 12.35, "hse06_gap_between_levels_at_gamma_ev": 0.547, "failures": ["It gave no response to a field. Its gap in r²SCAN is under 0.25 eV, which is too narrow for a finite field."], "structure_from_the_learned_potential": {"cubic_cell_side_angstrom": 14.539, "positions_angstrom": {"Ge": [[3.63, 0.042, 0.782], [5.42, 4.978, 4.345], [2.036, 1.911, 0.387], [12.291, 8.197, 14.23], [10.494, 6.818, 12.67], [6.343, 14.156, 12.02], [13.693, 0.329, 2.061], [12.264, 6.325, 10.888], [1.046, 10.155, 3.948], [13.361, 12.483, 2.182], [3.363, 11.189, 10.664], [8.733, 5.864, 10.969], [13.188, 9.796, 4.457], [0.315, 1.583, 9.152], [12.737, 10.517, 13.493], [0.971, 11.256, 1.711], [8.291, 8.459, 5.707], [5.868, 10.412, 3.712], [6.012, 8.957, 12.963], [8.845, 12.747, 6.096], [10.679, 3.118, 8.981], [2.556, 13.084, 2.444], [9.584, 1.433, 1.544], [11.922, 2.068, 1.853], [14.292, 6.572, 2.759], [4.917, 5.633, 7.89], [1.921, 13.812, 6.604], [5.977, 7.686, 8.939], [0.647, 8.934, 11.911], [6.504, 6.473, 2.691], [13.264, 8.577, 10.384], [5.975, 8.774, 1.825]], "Sb": [[12.978, 1.616, 5.633], [7.018, 12.79, 1.044], [6.056, 0.909, 1.428], [12.041, 14.241, 11.903], [1.148, 5.68, 9.295], [8.034, 2.897, 3.206], [1.45, 7.859, 7.208], [4.37, 12.568, 4.403], [3.527, 4.107, 9.54], [2.798, 2.215, 7.46], [14.015, 9.721, 8.103], [3.458, 6.162, 5.691], [11.955, 8.53, 6.436], [2.473, 11.092, 6.013], [12.902, 3.371, 14.281], [8.498, 13.051, 13.139], [2.017, 0.208, 11.19], [9.364, 1.295, 13.421], [3.574, 9.112, 8.838], [6.749, 4.123, 6.583], [11.721, 5.511, 8.327], [11.744, 10.685, 11.035], [9.259, 13.595, 2.631], [3.955, 13.265, 13.004], [3.855, 5.017, 0.743], [7.324, 0.146, 9.457], [14.206, 3.718, 7.576], [14.341, 5.007, 11.914], [7.236, 0.301, 4.286], [8.403, 9.659, 8.577], [14.397, 12.761, 10.717], [0.731, 11.313, 13.129], [9.812, 4.078, 5.188], [1.684, 3.842, 5.377]], "Te": [[3.995, 8.777, 0.105], [9.295, 9.345, 11.357], [12.262, 3.881, 3.699], [8.475, 10.743, 4.191], [13.945, 14.075, 7.656], [5.587, 8.714, 5.726], [6.034, 10.836, 11.111], [2.103, 7.943, 3.0], [0.101, 0.303, 14.086], [6.624, 2.063, 13.111], [10.373, 1.545, 6.836], [4.008, 3.222, 3.04], [5.453, 1.63, 6.678], [12.221, 8.347, 2.419], [2.903, 7.811, 11.265], [6.689, 5.169, 0.448], [8.915, 6.763, 3.599], [3.498, 13.503, 9.087], [8.328, 3.254, 10.115], [8.977, 6.71, 8.419], [13.853, 6.394, 5.42], [6.766, 12.33, 7.813], [9.888, 13.512, 10.022], [11.4, 12.115, 0.478], [0.656, 3.906, 1.55], [12.6, 2.208, 10.666], [10.713, 11.045, 7.525], [3.26, 3.287, 13.058], [10.568, 4.909, 0.029], [0.254, 7.16, 13.832], [6.167, 6.606, 11.48], [7.968, 9.202, 0.17], [1.202, 0.452, 3.77], [12.33, 12.236, 4.557]]}}, "structure_relaxed_by_dft": {"cubic_cell_side_angstrom": 14.594, "positions_angstrom": {"Ge": [[3.63, 0.005, 0.679], [5.367, 5.014, 4.308], [2.051, 2.022, 0.552], [12.518, 8.405, 14.399], [10.67, 7.103, 13.073], [6.307, 14.186, 11.974], [13.792, 0.346, 2.021], [12.323, 6.512, 11.206], [1.064, 10.15, 3.938], [13.425, 12.543, 2.189], [3.351, 11.241, 10.61], [8.804, 5.914, 11.119], [13.26, 9.833, 4.482], [0.34, 1.47, 8.991], [12.824, 10.708, 13.608], [0.946, 11.254, 1.701], [8.389, 8.487, 5.74], [5.911, 10.435, 3.712], [6.042, 8.897, 12.942], [8.867, 12.749, 6.123], [10.79, 3.189, 9.16], [2.586, 13.068, 2.368], [9.656, 1.339, 1.537], [11.991, 2.071, 1.841], [14.228, 6.615, 2.831], [4.786, 5.627, 7.839], [1.941, 13.759, 6.512], [5.986, 7.633, 8.863], [0.746, 9.173, 11.989], [6.556, 6.497, 2.697], [13.366, 8.713, 10.511], [6.026, 8.8, 1.81]], "Sb": [[12.974, 1.395, 5.496], [6.98, 12.812, 1.031], [6.035, 0.915, 1.439], [12.123, 14.36, 11.956], [0.945, 5.475, 9.267], [8.13, 2.864, 3.154], [1.428, 7.773, 7.413], [4.365, 12.573, 4.377], [3.449, 4.029, 9.479], [2.757, 2.213, 7.336], [14.093, 9.761, 8.185], [3.334, 6.203, 5.58], [12.021, 8.571, 6.52], [2.552, 11.025, 5.98], [12.882, 3.548, 14.326], [8.46, 13.084, 13.17], [2.063, 0.218, 11.072], [9.358, 1.26, 13.46], [3.579, 9.023, 8.962], [6.677, 4.147, 6.543], [11.826, 5.658, 8.659], [11.81, 10.807, 11.147], [9.253, 13.569, 2.625], [3.979, 13.18, 13.04], [3.908, 5.145, 0.771], [7.283, 0.081, 9.37], [14.166, 3.553, 7.337], [14.477, 5.17, 12.102], [7.206, 0.321, 4.247], [8.452, 9.717, 8.625], [14.464, 12.895, 10.774], [0.723, 11.572, 13.28], [9.778, 3.95, 5.277], [1.702, 3.782, 5.213]], "Te": [[4.049, 8.8, 0.068], [9.433, 9.346, 11.393], [12.224, 3.83, 3.763], [8.537, 10.746, 4.186], [14.009, 13.958, 7.55], [5.682, 8.691, 5.713], [6.038, 10.866, 11.157], [2.046, 7.908, 2.943], [0.059, 0.496, 14.082], [6.612, 2.071, 13.1], [10.501, 1.552, 6.967], [4.02, 3.16, 2.98], [5.464, 1.619, 6.634], [12.108, 8.412, 2.463], [2.916, 7.799, 11.394], [6.729, 5.144, 0.444], [8.976, 6.732, 3.646], [3.533, 13.488, 8.986], [8.459, 3.247, 10.43], [9.14, 6.588, 8.486], [13.771, 6.356, 5.469], [6.741, 12.26, 7.786], [9.85, 13.672, 10.027], [11.39, 12.226, 0.556], [0.56, 4.175, 1.51], [12.786, 2.263, 10.754], [10.729, 11.139, 7.588], [3.337, 3.37, 13.231], [10.688, 5.164, 0.377], [0.399, 7.394, 13.961], [6.133, 6.561, 11.403], [8.001, 9.188, 0.112], [1.289, 0.495, 3.683], [12.388, 12.278, 4.567]]}}, "run_times": ["melt and quench on a learned NEP in LAMMPS, and an anneal on PET-MAD-S 1.6, 6 runs (100 atoms): 1,160 to 1,261 s each on 4 vCPUs (AMD EPYC).", "r²SCAN+rVV10 relaxation in VASP, 6 runs (100 atoms): 734 to 1,716 s each on 16 vCPUs (AMD EPYC, Intel Xeon).", "r²SCAN response to a field in VASP, with no result, 2 runs: 109 to 121 s each on 16 vCPUs (AMD EPYC).", "r²SCAN+rVV10 elastic constants in VASP, 6 runs (100 atoms): 737 to 2,111 s each on 16 vCPUs (AMD EPYC, Intel Xeon).", "HSE06 levels in VASP, 4 runs (100 atoms): 148 to 330 s each on 16 vCPUs (AMD EPYC, Intel Xeon).", "r²SCAN optical spectrum in VASP, 4 runs (100 atoms): 558 to 904 s each on 16 vCPUs (AMD EPYC).", "r²SCAN response to a field in VASP, 2 runs (100 atoms): 2,859 to 4,981 s each on 16 vCPUs (AMD EPYC).", "r²SCAN+rVV10 force constants in VASP, 2 runs (100 atoms): 587 to 688 s each on 16 vCPUs (AMD EPYC)."]}